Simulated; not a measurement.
{"formula": "TiCuAu", "space_group": "I4mm", "property": "Bader charges", "method": {"name": "r²SCAN, with Bader's analysis of the density", "program": "our DFT code", "known_error": "In our tests on over 100 crystals, our DFT code's and VASP's mean charges of an element differed by 0.01 e in the median, and by about 0.3 e at most, in perchlorates, where our DFT code's match a calculation with all the electrons."}, "notes": ["A Bader charge is not an oxidation state: in a salt it's usually smaller, and in an alloy it also counts how the atoms share the space.", "Our own script averages the atoms' charges, and gives any maximum of the density on a bond between two like atoms of a non-metal or metalloid to those atoms.", "Electrons between the atoms, as in an electride, count as an atom's unless the density has a maximum there.", "The values leave out spin–orbit coupling.", "The remaining notes are on the crystal's structure and ground state.", "r²SCAN can give a metal moments that are too large, or that the real one lacks, and can choose the wrong order."], "structure": {"cell": {"a": 3.29, "c": 8.341}, "sites": [["Ti", "2a", 0, 0, 0], ["Cu", "2a", 0, 0, 0.3389], ["Au", "2a", 0, 0, 0.6751]], "relaxed_in": "r²SCAN", "starting_structure": "a calculated one from the Alexandria database"}, "values": {"mean_charges_e": {"Ti": 1.46, "Cu": -0.31, "Au": -1.14}, "mean_basin_volumes_Å3": {"Ti": 10.2, "Cu": 13.8, "Au": 21.1}}, "ground_state": {"method": "r²SCAN", "program": "our DFT code", "energy_above_hull_meV_per_atom": 0, "magnetic_order": "antiferromagnetic"}, "run_times": {"this_property": ["Our DFT code, r²SCAN single point with Bader charges (6 atoms, 2,304 k-points, spin-polarised): 33 s on 16 vCPUs (AMD EPYC)."]}}